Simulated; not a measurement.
{"formula": "Cu(BF4)2", "space_group": "C2/m", "property": "lattice thermal conductivity", "of": {"temperature_K": 300}, "method": {"name": "the phonons' Boltzmann equation with three-phonon, four-phonon and isotope scattering but none by spins, and wave-like tunnelling between branches, on forces from r²SCAN+rVV10", "program": "The DFT code, phono3py 4.13 and FourPhonon 1.3, with our own scripts for the force constants", "known_error": "In our tests near 300 K, some in PBEsol, crystals that were too anharmonic for this method or had imaginary modes came out at 0.3 to 4 times the measured value."}, "notes": ["The crystal is taken as perfectly ordered, and any mixing of its elements on one kind of site, as in a solid solution, would usually lower the conductivity, and greatly if their masses differ widely.", "The forces are those of the ferromagnetic state that was calculated, at 0 K. Heat that the spins carry is left out, and so is their scattering of phonons. That scattering would lower the lattice's part, above all where the spins are disordered. In our test at 300 K, MnF₂, MnO and MnTe, and NiO and Fe₂O₃ with a U, came out at 0.7 to 1.4 times their measured conductivities, but Cr₂O₃ at 3.4 times.", "An element's sites are numbered in the order in which the structure lists them.", "Wavevectors q are in the reciprocal axes of the conventional cell.", "The remaining notes are on the crystal's structure and ground state.", "Without a U, the gap in r²SCAN+rVV10 of a compound with moments on an open d shell can be several times too narrow.", "r²SCAN+rVV10 can choose the wrong magnetic order, or give one to a crystal that really has none."], "caution": "Some of these results are doubtful; see the notes after them.", "structure": {"cell": {"a": 9.03, "b": 5.743, "c": 4.866, "beta": 96.7}, "sites": [["Cu", "2a", 0, 0, 0], ["B", "4i", 0.2006, 0, 0.6739], ["F", "4i", 0.1612, 0, 0.3915], ["F", "4i", 0.3481, 0, 0.7485], ["F", "8j", 0.1262, 0.1934, 0.7966]], "relaxed_in": "r²SCAN+rVV10", "starting_structure": "a calculated one from the Alexandria database"}, "values": {"conductivity_W_per_m_K": null}, "ground_state": {"method": "r²SCAN+rVV10", "program": "dft", "energy_above_hull_meV_per_atom": 42, "magnetic_order": "ferromagnetic", "kind_of_order_is_decided_in_this_method": false}, "notes_on_the_results": {"notes": ["The conductivity isn't settled, since the calculation gives its phonons a mean width of 13.3% of their frequencies, which is too wide for the method, whose limit is 8%. That width may be the method's error, since the crystal has stiff bonds, with phonons up to 1354 cm⁻¹, and where such bonds swing, as in a molecular ion, this method can overstate four-phonon scattering. Without four-phonon scattering, whose calculated rates are unsure once they are so high, the mean width would be 5.0%. The fitted force constants give no imaginary phonon.", "Much of the heat would pass by tunnelling between modes, which this method overestimates in a crystal of weakly bound layers, chains or molecules. The solution itself came to 0.82 W/(m K), as a mean over directions. That and the figures below may be far off, and count as no values. In our tests, crystals that were too anharmonic mostly came out at 0.4 to 0.9 times their measured conductivities, but CuI at 4 times. The force constants were fitted to the forces in 128 randomly displaced supercells, with Born charges found by perturbation theory with PBEsol+U, on the crystal as relaxed in that, with a U of 7 eV on Cu.", "By direction, the solution came to 0.84 W/(m K) along a, 0.50 along b and 1.17 along c, and its principal values are 0.50, 0.75 and 1.22. The lowest lies along b. The lowest isn't settled, since much of it is tunnelling between modes, which this method overestimates across weakly bound layers or chains. The middle principal value, 0.75, may be too high, since 50% of it is tunnelling between modes, which this method overestimates across weakly bound chains or molecules.", "The heat capacity is 2.51 MJ/(m³ K). In displacements as large as classical thermal motion's, the cubic forces are 15% of the harmonic ones. The strongest bonds set that figure, which says little of a loosely held atom. Over all the modes, most of which carry little heat, the phonons' widths are on average 13.3% of their frequencies, and would be 5.0% without four-phonon scattering. Four-phonon collisions make 37% of the scattering of those that carry the heat.", "Half of the heat is carried by phonons below 41 cm⁻¹, and nine tenths below 306, in a spectrum that reaches 1354 and whose widest gap runs from 594 to 736. Half is carried by free paths of over 3.2 nm, in modes that hold 1.2% of the heat capacity. Half is carried by phonons that are faster than 2.1 km/s, and half by those that live longer than 1.5 ps. These medians follow whichever modes still carry the heat, so more scattering can raise them.", "By frequency, in steps of 100 cm⁻¹ from zero, the shares of the heat are 82, 7, 0, 2, 3 and 1%, with 4% above 600. By branch, counted from the lowest at each wavevector, the first 6 carry 18, 28, 31, 4, 2 and 1%, and the other 27 together 17%.", "These are the 8 modes with the largest shares of the heat on this mesh of 810 wavevectors, each with its number of equivalent wavevectors, its frequency, speed and lifetime, and their joint share: branch 3 at q = (1/5, 0, 0), ×2, 22 cm⁻¹, 3.6 km/s, 8.6 ps, 3.8%; branch 3 at q = (0, 0, 1/9), ×2, 31 cm⁻¹, 3.9 km/s, 6.5 ps, 3.4%; branch 3 at q = (1/5, 1/9, 0), ×4, 27 cm⁻¹, 3.3 km/s, 4.6 ps, 2.7%; branch 2 at q = (1/5, 0, 0), ×2, 18 cm⁻¹, 3.4 km/s, 6.8 ps, 2.7%; branch 3 at q = (0, 1/9, 1/9), ×4, 37 cm⁻¹, 3.5 km/s, 3.6 ps, 2.5%; branch 2 at q = (1/5, 1/9, 0), ×4, 22 cm⁻¹, 3.0 km/s, 4.6 ps, 2.3%; branch 3 at q = (1/5, 0, −1/9), ×2, 41 cm⁻¹, 3.9 km/s, 4.3 ps, 2.0%; branch 3 at q = (1/5, 1/9, −1/9), ×4, 44 cm⁻¹, 3.5 km/s, 2.3 ps, 1.5%. The modes nearest Γ also stand for the longer waves that the mesh misses, so their shares, and those of the lowest frequencies, depend on the mesh. The four-phonon rates are sampled at random, so the lifetime and share of a mode that is scattered mostly that way can be far off.", "It would be 46% higher without four-phonon scattering, 1% higher with one isotope of each element, and the same by relaxation times. Tunnelling between modes gives 43% of it, or 0.35 W/(m K), which is left out of the shares of the heat above. Our own correction for the longest sound waves, which phono3py's mesh samples poorly, gives 8% of the conductivity. In grains of 100 nm, whose walls scatter every phonon, it is 0.79 W/(m K), or 96% as much. That includes 0.35 W/(m K) of tunnelling, which was calculated again with the walls' scattering added to the modes' widths. Of the heat in those grains, tunnelling aside, half is carried below 42 cm⁻¹ and nine tenths below 313, and the lowest three branches carry 74%. Tunnelling isn't calculated again for the mean values without four-phonon scattering and with one isotope of each element, but is held at 0.35 W/(m K).", "By the fitted force constants, the lowest optical mode at Γ is 75 cm⁻¹, with 98% of its kinetic energy on F (45% on F3 and 37% on F2); and the lowest mode of the waves that double the cell, at q = (1/2, 1/2, 0), is 32 cm⁻¹, with 57% of its kinetic energy on F (32% on F3 and 14% on F1) and 35% on Cu. Under 40 cm⁻¹ the fit can be off by tens of cm⁻¹, and can hide a weak instability. A mode can be low because its atoms are heavy, so these shares needn't show which atom is held most loosely.", "At 300 K its phonons are strongly damped. Heat then also shifts their frequencies, which is left out, and can change the value by a third or more. The widths and the four-phonon share may be too high, and the conductivity too low, since the crystal has stiff bonds, with phonons up to 1354 cm⁻¹, and where such bonds swing, as in a molecular ion, this method can overstate four-phonon scattering.", "A separate calculation of its harmonic spectrum, by frozen waves, found no imaginary mode at its own wavevectors.", "The remaining notes are on the crystal's structure and ground state.", "The crystal's relaxation moved far from the starting structure.", "The magnetic order is undecided, since the lowest states are too close to rank with confidence."]}, "run_times": {"this_property": ["Drawing of randomly displaced supercells: 2 s on 4 vCPUs (Intel Xeon).", "r²SCAN+rVV10 single point, 132 runs (spin-polarised): from 9 s (33 atoms, 18 k-points) to 49 s (55 atoms, 36 k-points) on 16 vCPUs (AMD EPYC), summing to 34 min.", "PBEsol+U single point, 4 runs (11 atoms, spin-polarised): from 7 s (36 k-points, light settings) to 9 s (80 k-points) on 4 vCPUs, summing to 32 s.", "PBEsol+U search for the lowest filling of the orbitals, 2 runs (11 atoms, spin-polarised, light settings): 4 s (18 k-points) and 14 s (3×3×3 k-mesh) on 4 vCPUs (Intel Xeon).", "PBEsol+U relaxation, 2 runs (11 atoms, spin-polarised): 12 s (60 k-points, 2 steps) and 66 s (80 k-points, 20 steps) on 4 vCPUs (Intel Xeon).", "PBEsol+U relaxation (11 atoms, 216 k-points, spin-polarised, 2 steps): 12 s on 16 vCPUs (AMD EPYC).", "PBEsol+U single point with band energies, 2 runs (11 atoms, 216 k-points, spin-polarised): 7 s (bands at 28 k-points) and 8 s (bands at 116 k-points) on 16 vCPUs (AMD EPYC).", "PBEsol+U DFPT permittivity and Born charges with their ground state (11 atoms, 60 k-points, further k-points of its own for the field's response, spin-polarised): 22 s on 16 vCPUs (AMD EPYC).", "phono3py and FourPhonon, phonon Boltzmann transport with three-phonon scattering and randomly sampled four-phonon processes, after a fit of force constants to given forces (11 atoms, 810 three-phonon q-points): 8.0 min on 16 vCPUs (AMD EPYC).", "Together these used 12 vCPU-hours."]}}